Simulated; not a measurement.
{"formula": "NaNi4(CO3)3(OH)3·3H2O", "space_group": "P6_3", "property": "altermagnetism and spin splitting", "method": {"name": "r²SCAN+U+rVV10 (U = 2.4 eV on Ni)", "program": "dft", "known_error": "Its classing of a given order agreed with a second analysis for all 137 antiferromagnets in our tests, and r²SCAN overstated the largest splitting by 40% in the one metal that we set against photoemission (Yang et al., arXiv:2405.12575)."}, "notes": ["The remaining notes are on the crystal's structure and ground state.", "In our tests on oxides of divalent Mn or Ni, the gap in r²SCAN with a U was mostly too narrow, by up to 1.8 eV.", "r²SCAN+U+rVV10 can choose the wrong magnetic order, or give one to a crystal that really has none."], "values": {"is_altermagnet": true, "largest_spin_moment_within_a_sphere_μB": 1.7, "wave_type": "g", "mean_splitting_in_the_top_1_eV_of_filled_states_eV": 0.011, "mean_splitting_in_the_bottom_1_eV_of_empty_states_eV": 0.003, "largest_splitting_in_those_filled_states_eV": 0.084, "is_clearly_below_other_sorts_of_order": true, "best_other_order_less_best_altermagnet_meV_per_magnetic_atom": 1.2}, "structure": {"cell": {"a": 10.269, "c": 6.051}, "sites": [["Na", "2a", 0, 0, -0.0108], ["Ni", "2b", "1/3", "2/3", 0.2281], ["Ni", "6c", 0.0024, 0.4878, 0.1165], ["H", "6c", 0.0288, 0.2399, 0.2111], ["H", "6c", 0.0825, 0.8044, 0.2358], ["H", "6c", 0.1628, 0.4437, 0.4334], ["C", "6c", 0.2175, 0.7817, 0.8586], ["O", "6c", 0.0859, 0.4216, 0.8578], ["O", "6c", 0.0925, 0.1966, 0.2413], ["O", "6c", 0.139, 0.5187, 0.381], ["O", "6c", 0.1368, 0.7343, 0.6851], ["O", "6c", 0.1823, 0.7019, 0.0369]], "relaxed_in": "r²SCAN+U+rVV10 (U = 2.4 eV on Ni)", "starting_structure": "a calculated one from the Materials Project"}, "ground_state": {"method": "r²SCAN+U+rVV10", "program": "dft", "energy_above_hull_meV_per_atom": 6, "magnetic_order": "antiferromagnetic"}, "notes_on_the_results": {"notes": ["In the calculated order, spins are parallel out to 3.02 Å, and opposed in all of the Ni2–Ni2 pairs at 3.04 Å and in all of the Ni1–Ni2 pairs at 3.80 Å. An element's sites are numbered as they come in the structure. The real crystal's pattern can be another.", "It is an altermagnet, of g-wave type. No translation or inversion takes one spin's atoms to the other's, but a sixfold screw rotation does. So the two spins' bands are split, with a sign that changes across four surfaces through Γ. Of the orders that were searched, the best that isn't an altermagnet lies 2.1 meV per Ni higher. An order that alternates from cell to cell is no altermagnet. For each of the 3 distinct ways to double the cell, the one that is most like this order was also run, with no atom moved from this order's own relaxed structure. The lowest of those, which alternates across the (100) planes, lies 1.2 meV per Ni higher. The energy that is given for the best other order counts the lowest of the doubled cells too.", "The splittings leave out spin–orbit coupling, and are between each band and the same band of the other spin at its k-point. A mean splitting is over a mesh of 251 k-points that is skewed to keep off the planes where symmetry allows no splitting. The largest splitting found in the top 1 eV of the filled states is 0.084 eV, between −0.53 and −0.45 eV from the valence top, at a point near k = (0.31, 0.28, 0.18). Bands are paired in order of energy, which understates a splitting where they cross. Here k is in the reciprocal axes of the conventional cell."]}, "run_times": {"this_property": ["r²SCAN+U+rVV10 single point with band energies (64 atoms, 96 k-points, bands at 125 k-points, spin-polarised): 4.2 min on 16 vCPUs (Intel Xeon).", "r²SCAN+U+rVV10 single point, 4 runs (spin-polarised): from 40 s to 6.5 min (both of those: 128 atoms, 48 k-points) on 16 vCPUs, summing to 9.7 min.", "Together these used 3.7 vCPU-hours."]}}